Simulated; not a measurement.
{"formula": "Cs2Rb5O2Cl3", "space_group": "I4/mmm", "property": "electric field gradients and quadrupole couplings", "method": {"name": "r²SCAN+rVV10", "program": "dft", "known_error": "In our tests on 74 crystals, 83 quadrupole couplings of various elements lay typically 10% from the measured ones, and within 25% four times in five, though small ones can be far off."}, "notes": ["The gradients are for atoms at rest. Vzz is the tensor's principal value of largest size. A coupling is the size of eQVzz/h, for the isotope's tabulated quadrupole moment Q (Stone, IAEA, INDC(NDS)-0833, 2021). A site's number counts its element's sites in the structure's order."], "caution": "The crystal's structure or ground state is in some doubt; see the notes after the results.", "values": {"sites": {"Cs": {"Vzz_1e21_V_per_m2": -17.6, "asymmetry": 0.0, "isotope": "133Cs", "quadrupole_coupling_size_MHz": 1.46, "highest_NQR_line_MHz": 0.312}, "Rb1": {"Vzz_1e21_V_per_m2": -20.5, "asymmetry": 0.0, "isotope": "87Rb", "quadrupole_coupling_size_MHz": 66.2, "highest_NQR_line_MHz": 33.1}, "Rb2": {"Vzz_1e21_V_per_m2": -19.7, "asymmetry": 0.17, "isotope": "87Rb", "quadrupole_coupling_size_MHz": 63.6, "highest_NQR_line_MHz": 32.0}, "O": {"Vzz_1e21_V_per_m2": 0.006, "asymmetry": 0.0, "isotope": "17O", "quadrupole_coupling_size_MHz": 0.0038, "highest_NQR_line_MHz": 0.0011}, "Cl1": {"Vzz_1e21_V_per_m2": -1.18, "asymmetry": 0.0, "Vzz_axis": "along c", "isotope": "35Cl", "quadrupole_coupling_size_MHz": 2.34, "highest_NQR_line_MHz": 1.17}, "Cl2": {"Vzz_1e21_V_per_m2": -0.86, "asymmetry": 0.0, "Vzz_axis": "along c (towards a neighbouring Cs)", "isotope": "35Cl", "quadrupole_coupling_size_MHz": 1.7, "highest_NQR_line_MHz": 0.852}}}, "structure": {"cell": {"a": 5.377, "c": 27.59}, "sites": [["Cs", "4e", 0, 0, 0.1956], ["Rb", "2a", 0, 0, 0], ["Rb", "8g", 0, 0.5, 0.094], ["O", "4e", 0, 0, 0.0992], ["Cl", "2b", 0, 0, 0.5], ["Cl", "4e", 0, 0, 0.3276]], "relaxed_in": "r²SCAN+rVV10", "starting_structure": "a calculated one from the Alexandria database"}, "ground_state": {"method": "r²SCAN+rVV10", "program": "dft", "energy_above_hull_meV_per_atom": 36, "magnetic_order": "none"}, "notes_on_the_results": {"notes": ["By Löwdin's projections, Cl1's p orbital along the axis of Vzz holds 1.93 electrons, and the two across it 1.92 each on average; Cl2's p orbital along the axis of Vzz holds 1.90 electrons, and the two across it 1.87 each on average. These counts move charge from anions to cations, so they compare only between sites with like neighbours, and to about 0.03 electron. In our tests an imbalance of under 0.2 electron followed the gradient poorly.", "The remaining notes are on the crystal's structure and ground state.", "At its size, the gap in r²SCAN+rVV10 is typically 20 to 40% too narrow, by our tests, and can be under half the real one."]}, "run_times": {"this_property": ["r²SCAN+rVV10 single point with electric field gradients (12 atoms, 100 k-points): 25 s on 4 vCPUs (Intel Xeon).", "r²SCAN+rVV10 single point (12 atoms, 100 k-points): 29 s on 4 vCPUs (Intel Xeon).", "Together these used 3.6 vCPU-minutes."]}}